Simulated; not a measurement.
{"formula": "GaTiVO6", "space_group": "P4_2nm", "property": "orbital make-up of the electronic states", "method": {"name": "r²SCAN, with Löwdin's projections of the states", "program": "our DFT code", "known_error": "In our tests on 61 crystals, our DFT code and VASP agreed within 0.05 eV on a centre and 1 point on a share nine times in ten, but another choice of orbitals often changes a share by 10 to 60% of itself, and typically moves a centre by 0.1 eV, or by 0.3 for an early metal's d and 0.7 for a metal's p."}, "notes": ["Our DFT code projects the states on free atoms' orbitals, made orthogonal by Löwdin's method, and our own script averages over energy, so counts and shares are approximate.", "A shell's centre is the mean energy of the middle 80% of its filled states, over all its element's atoms, and its marks are the means around their 10% and 90% points. Its count includes its share of the bonds, so a formally empty shell has one too.", "What a shell has below the lowest energy that is counted, as in the 2s bands of N, O and F, is left out, so its count can be short.", "Energies are from the valence-band top, and states are counted down to −12 eV, or −17 for Ga 4s. A shell may have gaps between its marks, so its centre is a mean and needn't be a level. Weight in a distant band can pull a mark far out, and the centre too.", "The shares of the highest filled and the lowest empty state are means over any states that are degenerate with them. Those within 0.3 eV can differ, since a flatter band nearby can outweigh that state.", "The rest of the states lies in shells that aren't named, such as most elements' outer s, or in no orbital, as between the atoms. Most metals' empty p shells aren't projected on, so their neighbours' counts and shares take in part of that weight.", "The remaining notes are on the crystal's structure and ground state.", "The gap in r²SCAN is typically 20 to 30% too narrow, by our tests."], "structure": {"cell": {"a": 4.55, "c": 8.7}, "sites": [["Ga", "2a", 0, 0, 0], ["Ti", "2a", 0, 0, 0.3289], ["V", "2a", 0, 0, 0.6629], ["O", "4c", 0.1918, 0.1918, 0.5131], ["O", "4c", 0.1948, 0.1948, 0.8301], ["O", "4c", 0.2033, 0.2033, 0.1718]], "relaxed_in": "r²SCAN", "starting_structure": "a calculated one from the Alexandria database"}, "values": {"filled_shells": {"Ga 4s": {"electrons_per_atom": 0.4, "centre_eV": -6.48, "lower_mark_eV": -7.1, "upper_mark_eV": -3.5}, "Ga 4p": {"electrons_per_atom": 0.7, "centre_eV": -4.54, "lower_mark_eV": -5.8, "upper_mark_eV": -2.1}, "Ti 3d": {"electrons_per_atom": 1.9, "centre_eV": -3.68, "lower_mark_eV": -5.7, "upper_mark_eV": -1.7}, "V 3d": {"electrons_per_atom": 2.8, "centre_eV": -4.18, "lower_mark_eV": -5.9, "upper_mark_eV": -2.0}, "O 2p": {"electrons_per_atom": 4.8, "centre_eV": -2.99, "lower_mark_eV": -5.5, "upper_mark_eV": -0.9}}, "shares_within_0.3_eV_of_the_valence_band_top_percent": {"O 2p": 97, "V 3d": 1, "the rest": 1}, "shares_within_0.3_eV_of_the_conduction_band_bottom_percent": {"V 3d": 71, "O 2p": 17, "Ti 3d": 8, "Ga 4s": 2, "Ga 4p": 1, "the rest": 2}, "shares_of_the_highest_filled_state_percent": {"O 2p": 97, "V 3d": 2}, "shares_of_the_lowest_empty_state_percent": {"V 3d": 70, "O 2p": 13, "Ti 3d": 7, "Ga 4s": 7, "the rest": 3}}, "ground_state": {"method": "r²SCAN", "program": "our DFT code", "energy_above_hull_meV_per_atom": 78, "magnetic_order": "none"}, "run_times": {"this_property": ["Our DFT code, r²SCAN single point with density of states (18 atoms, 108 k-points, 1,008-point k-mesh for the density of states): 26 s on 16 vCPUs (AMD EPYC)."]}}